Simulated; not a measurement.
{"formula": "Cs6HBr5", "space_group": "C2/m", "property": "refractive index and optical absorption", "method": {"name": "r²SCAN+rVV10 by independent particles, moved to HSE06's gap, without excitons, local fields, phonons or spin–orbit coupling", "program": "dft", "known_error": "In our tests on 54 crystals with direct gaps over 1.2 eV, it missed the refractive index measured below the gap by 3% on average, while Abbe numbers were about a quarter too high, and absorption near the edge was often only half the measured."}, "notes": ["The onsets rest on HSE06's gap, which is too narrow in such halides, and leave out excitons, which lower a real edge and so take back part of that error. In our tests on five, that gap lay from 1.5 eV under the measured edge of absorption to 0.3 above it.", "The remaining notes are on the crystal's structure and ground state.", "The gap in r²SCAN+rVV10 is typically 20 to 30% too narrow, by our tests."], "values": {"refractive_index_at_long_wavelengths": 1.63, "electronic_permittivity": 2.66, "refractive_index_at_589_nm": 1.66, "birefringence_at_long_wavelengths": 0.0, "birefringence_at_589_nm": 0.001, "abbe_number": 31, "onset_of_direct_absorption_at_1_per_μm_eV": 4.34, "onset_above_band_gap_eV": 0.18, "onset_of_direct_absorption_at_10_per_μm_eV": 5.11, "direct_absorption_at_589_nm_per_μm": 0, "efficiency_of_an_ideal_solar_cell_0.5_μm_thick_by_direct_absorption_percent": 0.0}, "structure": {"cell": {"a": 8.706, "b": 15.068, "c": 8.694, "beta": 109.62}, "sites": [["Cs", "4i", 0.2323, 0, 0.7574], ["Cs", "8j", 0.2357, 0.1572, 0.2377], ["H", "2a", 0, 0, 0], ["Br", "2d", 0, 0.5, 0.5], ["Br", "4g", 0, 0.3353, 0], ["Br", "4h", 0, 0.1743, 0.5]], "relaxed_in": "r²SCAN+rVV10", "starting_structure": "a calculated one from the Alexandria database"}, "ground_state": {"method": "r²SCAN+rVV10", "program": "dft", "energy_above_hull_meV_per_atom": 49, "magnetic_order": "none"}, "notes_on_the_results": {"notes": ["Every transition is moved up by 0.64 eV, which makes the least direct gap 4.23 eV, as in HSE06. The band gap in HSE06 is 4.16 eV, and without phonons nothing is absorbed between the two.", "The transition across r²SCAN+rVV10's least direct gap, at Γ, is forbidden or nearly so: its Kane energy 2|p|²/m is under 0.01 eV. The first transition at that point whose mean Kane energy is 1 eV or more lies 1.66 eV higher.", "The polarisations' onsets lie close together: their spread, from where one reaches 1 per μm to where all do, is 0.01 eV.", "Up to 11 eV, the mean ε₂, smoothed by 0.1 eV, has peaks of 0.74 at 5.2 eV, 2.7 at 8.0 eV, 3.2 at 9.2 eV and 2.6 at 10.2 eV."]}, "run_times": {"this_property": ["HSE06 single point with band energies (12 atoms, 12 k-points, bands at 6 k-points): 27 s on 16 vCPUs (Intel Xeon).", "r²SCAN+rVV10 single point with independent-particle optics (12 atoms, 36 k-points, 134 bands, k·p interpolation between the k-points): 97 s on 4 vCPUs (Intel Xeon).", "r²SCAN+rVV10 single point with independent-particle optics (12 atoms, 36 k-points, 1 k-point for the optics, 40 empty bands): 49 s on 4 vCPUs (Intel Xeon).", "Together these used 17 vCPU-minutes."]}}